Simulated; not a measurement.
{"formula": "Ba3SrCa2Mo2O12", "space_group": "P-4m2", "property": "second-order optical susceptibility", "method": {"name": "r²SCAN perturbation theory to third order, for the electrons at low frequency with the ions held", "program": "The DFT code, with our own scripts for the figures over directions", "known_error": "In our tests on 17 crystals with gaps over 1.5 eV in r²SCAN, a main entry was typically 15% from the one measured with infrared light and at worst 3 times it, in NaNO₂, and small entries were far rougher."}, "notes": ["The response has local fields but no excitons, and keeps r²SCAN's own gap, which is about 2.5 eV on its k-mesh, though a mesh can miss the band edges.", "d is half of χ⁽²⁾, in Voigt's notation with x, y and z along a, b and c. Symmetry, and Kleinman's at low frequency, gives the entries that aren't listed, and all change sign in the inverted crystal.", "A powder's d is Kurtz and Perry's root mean square over orientations, which ignores phase matching. The largest d is a size, without its sign.", "Miller's ratio is the powder's d over the cube of the mean linear susceptibility.", "A direction in square brackets is a lattice vector's.", "The remaining notes are on the crystal's structure and ground state.", "The gap in r²SCAN is typically 20 to 30% too narrow, by our tests."], "caution": "Some of these results are doubtful; see the notes after them.", "structure": {"cell": {"a": 5.909, "c": 8.354}, "sites": [["Ba", "1a", 0, 0, 0], ["Ba", "1b", 0.5, 0.5, 0], ["Ba", "1c", 0.5, 0.5, 0.5], ["Sr", "1d", 0, 0, 0.5], ["Ca", "2g", 0, 0.5, 0.2493], ["Mo", "2g", 0, 0.5, 0.7463], ["O", "2g", 0, 0.5, 0.5184], ["O", "2g", 0, 0.5, 0.9771], ["O", "8l", 0.2281, 0.2693, 0.7462]], "relaxed_in": "r²SCAN", "starting_structure": "a calculated one from the Materials Project"}, "values": {"powder_d_pm_per_V": 0.22, "largest_d_with_pump_and_harmonic_polarised_alike_pm_per_V": 0.31, "light_polarised_for_that_d": "along [201]", "d_pm_per_V": {"d31": 0.26}, "refractive_indices_for_light_polarised": {"across c": 2.099, "along c": 2.099}, "miller_ratio_pm_per_V": 0.006}, "ground_state": {"method": "r²SCAN", "program": "dft", "energy_above_hull_meV_per_atom": 18, "magnetic_order": "none"}, "notes_on_the_results": {"notes": ["A vibration at Γ is imaginary, at 120i cm⁻¹, so in r²SCAN the crystal would distort, unless zero-point motion or heat holds it. The values are for the structure as it stands."]}, "run_times": {"this_property": ["r²SCAN DFPT Raman tensors and χ⁽²⁾ with their ground state (20 atoms, 48 k-points, further k-points of its own for the field's response): 66 s on 16 vCPUs (AMD EPYC)."]}}